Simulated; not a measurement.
{"material": "amorphous Si₃₈Se₆₂", "nominal_atomic_percent": {"Se": 62.0, "Si": 38.0}, "how_its_cells_were_made": "A learned potential (a NEP) cooled 6 melts of about 100 atoms (starting temperature 1200 K) at 0.7 K/ps, under 0.3 GPa, and another, PET-MAD, annealed them. VASP, in r²SCAN+rVV10 without spin, then relaxed each glass's atoms and volume at 0 K. The melts were cooled under a load, which was chosen to bring six trial glasses near their measured densities. So fast a quench leaves more disorder than a real glass has, and the composition may really crystallise or unmix.", "cells": 6, "density": {"method": "The volume that VASP's r²SCAN+rVV10 gave after the learned potential's quench.", "known_error": "It was about 4% under the measured density in 32 chalcogenide glasses and films.", "g_per_cm3": 3.2}, "thermal_conductivity": {"method": "Calculated by the harmonic theory of Allen and Feldman, in r²SCAN+rVV10 without spin, by our plane-wave PAW DFT code. That relaxed each cell's atoms again at its volume, to 0.003 eV/Å, and found its force constants by perturbation theory, at 300 eV and Γ. They were interpolated to 4×4×4 wavevectors, with the long-ranged forces of the Born charges. Those forces are left out in cell 5, where the filled and empty levels at that k-point, which may be a defect's, lie within 0.5 eV, and the levels there are smeared by 0.05 eV. A mode's diffusivity sums its couplings to the others by the heat flux, and we gave that sum's delta function a Gaussian's standard deviation of 0.53 to 0.54 meV, which is four spacings of the lower half of the modes. The modes have Bose–Einstein statistics, and the structure is frozen at every temperature. Anharmonicity, the long free paths of sound waves, any electrons' heat and a film's interfaces are left out.", "known_error": "It usually reads low, and it failed its check on changes. For about 35 chalcogenide glasses and films at room temperature, it gave a median of about 0.75 of the measured value, and 0.6 to 1.15 for eight in ten. Most bulk selenides read about 0.7, as did Ge₂Sb₂Te₅, the best-measured film, while one laboratory's films and two Te-rich glasses mostly read high. It followed the changes among bulk Ge–Ga–Se glasses, but among like tellurides it did worse than assuming none. Other temperatures are unchecked, and many such glasses soften or crystallise below 600 K.", "numerical_tests": "In tests on about ten chalcogenide cells, another k-point moved the value at 300 K by up to 4%, and the recommended 500 eV by about 1% at most. Leaving out the Born charges' forces lowered it by 2 to 6%. VASP's force constants, with our own sum, gave 7% more in one cell. Twice the atoms moved GeSe₂'s by −1 ± 3%.", "at_300_k_w_per_m_k": 0.174, "its_standard_error_over_the_cells": 0.004, "by_cell_at_300_k_w_per_m_k": {"1": 0.184, "2": 0.166, "3": 0.174, "4": 0.174, "5": 0.189, "6": 0.16}, "thermal_diffusivity_at_300_k_mm2_per_s": 0.148, "by_temperature_w_per_m_k": {"100 K": 0.136, "150 K": 0.153, "200 K": 0.163, "250 K": 0.17, "300 K": 0.174, "400 K": 0.179, "500 K": 0.182, "600 K": 0.183}}, "minimum_thermal_conductivity": {"method": "Cahill and Pohl's formula, for comparison, with the speeds of sound from Voigt's averages of VASP's r²SCAN+rVV10 elastic constants. For those a learned potential proposed how the ions follow a strain.", "known_error": "It reads high. For about 35 chalcogenides, the value at 300 K was a median 1.3 times the measured one, and 1.1 to 2.1 for eight in ten. Such cells' Young's moduli average about 14% under the measured ones, so the speeds are probably a little low.", "longitudinal_and_transverse_speeds_km_per_s": [2.52, 1.39], "at_300_k_w_per_m_k": 0.29, "at_high_temperature_w_per_m_k": 0.3}, "thermodynamics": {"method": "Our harmonic sums over the same r²SCAN+rVV10 modes of our DFT code, at constant volume.", "known_error": "They weren't checked against measurements. They leave out anharmonicity, expansion, the glass transition and the configurational entropy.", "heat_capacity_j_per_g_k": {"100 K": 0.226, "150 K": 0.286, "200 K": 0.326, "250 K": 0.351, "300 K": 0.368, "400 K": 0.388, "500 K": 0.398, "600 K": 0.404}, "vibrational_entropy_at_300_k_j_per_k_and_mole_of_atoms": 33.4, "zero_point_energy_mev_per_atom": 41.3}, "vibrations": {"method": "Our sums over the same harmonic r²SCAN+rVV10 modes and Allen–Feldman diffusivities of our DFT code, with the cells pooled. A participation ratio is 1 where all atoms share a mode's energy equally.", "known_error": "They weren't checked against measurements. In four cells of various glasses, VASP's wavenumbers agreed within about 5 cm⁻¹ (root mean square). So small a cell describes the lowest band poorly, and overstates a localised mode's participation ratio.", "columns": ["per cent of the modes", "their mean diffusivity in mm²/s", "per cent of the conductivity at 300 K", "their mean participation ratio at Γ", "per cent of the infrared intensity at Γ, by the Born charges of cells 1, 2, 3, 4 and 6"], "by_wavenumber_per_cm": {"0 to 50": [11.5, 0.36, 31.7, 0.33, 0.1], "50 to 100": [18.7, 0.208, 29.6, 0.35, 0.6], "100 to 150": [17.3, 0.133, 17.2, 0.39, 1.1], "150 to 200": [7.8, 0.079, 4.5, 0.26, 0.9], "200 to 250": [7.8, 0.026, 1.4, 0.14, 1.6], "250 to 300": [2.8, 0.016, 0.3, 0.09, 6.0], "300 to 350": [4.4, 0.024, 0.6, 0.08, 15.1], "350 to 400": [7.7, 0.116, 5.2, 0.15, 47.8], "400 to 450": [9.5, 0.112, 5.8, 0.2, 16.5], "450 to 500": [10.0, 0.068, 3.5, 0.15, 9.5], "500 to 550": [2.6, 0.011, 0.1, 0.05, 0.9], "550 to 600": [0.1, 0.0, 0.0, 0.03, 0.0]}}, "dielectric_response": {"method": "Perturbation theory in r²SCAN+rVV10 by our DFT code, on one shifted k-point, with the ions' part from the harmonic modes at Γ. One soft mode can dominate that part in a cell, so these are medians over cells 1, 2, 3, 4 and 6.", "known_error": "These weren't checked against measurements, and defect levels in a quenched cell's gap can inflate them. In 99 chalcogenide cells the electronic constant was a median 6% above that of a method in VASP, and the static one 9%.", "electronic_dielectric_constant": 4.86, "static_dielectric_constant": 6.33, "mean_born_charges_e": {"Se": -1.17, "Si": 1.91}}, "run_times": ["r²SCAN+rVV10 relaxation, perturbation theory with a field and Allen–Feldman sums in our DFT code, 5 runs (100 atoms): 775 to 884 s each on 16 vCPUs (AMD EPYC).", "r²SCAN+rVV10 relaxation, perturbation theory and Allen–Feldman sums in our DFT code (100 atoms): 685 s on 16 vCPUs (AMD EPYC)."]}